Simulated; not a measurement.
{"formula": "Sr2ZnPdO5", "space_group": "Cmc2_1", "property": "point defect", "of": {"defect": "Nd on Pd's site"}, "method": {"name": "HSE06 supercell at one k-point, with the atoms held where r²SCAN left them after a search in PBEsol, and corrected for its size, with the 4f electrons of Nd held in the core, as many as Nd³⁺ has", "program": "VASP 6.6.1, with our DFT code for the band gap and the permittivities, and pydefect 0.10.1 for the correction", "known_error": "This sort of defect wasn't checked systematically, but donors' levels deeper than 0.1 eV were 0.3 eV from measured ones on average, and anion vacancies' 0.5 eV; any level at which the 4f shell of Nd gains or loses an electron is missing, and so is any charge that needs one; it binds localised holes less deeply than our study in r²SCAN, by up to 2 eV in the widest gaps."}, "notes": ["Charges from +1 to −1 were calculated, in a supercell of 90 atoms whose images lie 10.3 Å apart. There, at one mean-value k-point, away from Γ, VASP relaxed ten defect structures with PBEsol, and then, with r²SCAN, the best at each charge that the defect held. A relaxation stops, often at its first step in the second functional, once it is predicted to gain under 4 meV more in the first or 8 meV in the second, and that gain is counted. One that runs out of steps may have up to 50 meV left. The size correction (after Kumagai and Oba) uses a static permittivity of 12.5 to 17.6 by axis.", "The 4f electrons of Nd are held in the core, so any band edge, level or trapping that they would bring is left out.", "Only the nearest neighbours are listed, so longer bonds may be left out.", "The remaining notes are on the crystal's structure and ground state.", "The gap of an oxide of Zn, Cd, In or tetravalent Sn in r²SCAN is often half the real one."], "caution": "Some of these results are doubtful; see the notes after them.", "values": {"host_band_gap_eV": 1.92, "stable_charges": [0, -1], "further_charges_may_be_stable": true, "transition_levels": [{"charges": "0/-1", "above_valence_band_eV": null, "below_conduction_band_eV": null}]}, "structure": {"cell": {"a": 3.28, "b": 14.184, "c": 10.296}, "sites": [["Sr", "4a", 0, 0.0998, 0], ["Sr", "4a", 0, 0.1297, 0.3717], ["Zn", "4a", 0, 0.4496, 0.2193], ["Pd", "4a", 0, 0.2174, 0.6521], ["O", "4a", 0, 0.0723, 0.6232], ["O", "4a", 0, 0.2745, 0.0289], ["O", "4a", 0, 0.2989, 0.2735], ["O", "4a", 0, 0.358, 0.678], ["O", "4a", 0, 0.4989, 0.3881]], "relaxed_in": "r²SCAN", "starting_structure": "a calculated one from the Alexandria database"}, "ground_state": {"method": "r²SCAN", "program": "our DFT code", "energy_above_hull_meV_per_atom": 63, "magnetic_order": "none"}, "notes_on_the_results": {"notes": ["VASP then ran HSE06 on two of the defect's structures and on the perfect cell, with the atoms held. Those are the states that were stable in r²SCAN or might become so, and the hybrid hasn't tested any other charge. The valence-band top is the perfect cell's highest level, moved by r²SCAN's step from its k-point to the true top, and the gap of 1.9 eV is HSE06's by our DFT code.", "As the Fermi level rises through the gap, the defect's charge goes from 0 to −1. (0/−1) isn't settled: at a charge of 0, the study in r²SCAN, with self-interaction taken out, traps its hole, and the hybrid binds it less than that study does, and by under 0.6 eV if at all, on a structure from that study. It isn't known whether the defect can turn positive.", "Counting from the valence-band top, the study from r²SCAN's energies, in the same gap, has (0/−1) at 0.30 eV. That study's energy at a charge of 0 isn't plain r²SCAN's, whose self-interaction tends to spread a carrier. The trapped hole's energy is taken from its orbital, as calculated in the same structure without that carrier.", "At a charge of −1, it has 6 O at 2.27 to 2.38 Å, where Pd had 6 O at 2.01 to 2.08 Å.", "With self-interaction taken out, the study in r²SCAN traps a hole 0.30 eV from the valence-band top, at a charge of 0. Methods can differ by half an eV or more on such a carrier, even on one structure.", "These further numbers aren't settled. A state at a charge of 0 isn't counted, since a carrier is bound less than in r²SCAN with its self-interaction taken out. If it is counted, then by HSE06's own states, at 0 and −1, (0/−1) lies 0.16 eV above the valence-band top.", "No starting structure put a second hole into the first one's distortion, so a state with two may lie lower than any here, which would deepen its level or add one."]}, "run_times": {"this_property": ["Our DFT code, r²SCAN single point (18 atoms, 81 k-points): 49 s on 4 vCPUs (Intel Xeon).", "Our DFT code, HSE06 single point with band energies (18 atoms, 80 k-points, bands at 4 k-points): 2.2 min on 16 vCPUs (AMD EPYC).", "Our DFT code, r²SCAN single point with band energies (18 atoms, 80 k-points, bands at 4 k-points): 23 s on 4 vCPUs (Intel Xeon).", "Our DFT code, r²SCAN DFPT Γ-point phonons, permittivity and Born charges with their ground state (18 atoms, 120 k-points, further k-points of its own for the field's response): 76 s on 16 vCPUs (AMD EPYC).", "pydefect, finite-size charge corrections, 20 runs: 2 to 4 s each on 4 vCPUs, summing to 49 s.", "Its runs, timed or not, include those on the perfect crystal, and the semilocal search for the defect's structures."]}}